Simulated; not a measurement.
{"formula": "Zn5TeSe4", "space_group": "I-4m2", "property": "refractive index and optical absorption", "method": {"name": "r²SCAN by independent particles, moved to HSE06's gap, without excitons, local fields, phonons or spin–orbit coupling", "program": "dft", "known_error": "In our tests on 54 crystals with direct gaps over 1.2 eV, it missed the refractive index measured below the gap by 3% on average, while Abbe numbers were about a quarter too high, and absorption near the edge was often only half the measured."}, "notes": ["If p, d or f levels of Te form a band edge, spin–orbit coupling mixes them, which can shrink the spread between polarisations.", "The onsets share the error of HSE06's gap. In our tests on 150 semiconductors to which it gave 1 to 4 eV, HSE06 missed the measured gap by 0.3 eV on average, and was up to about 1 eV too narrow in ionic ones.", "The remaining notes are on the crystal's structure and ground state.", "The gap in r²SCAN is typically 20 to 30% too narrow, by our tests.", "With spin–orbit coupling a gap in r²SCAN is usually too narrow, so it needn't be nearer the real one than the gap without."], "caution": "Some of these results are doubtful; see the notes after them.", "values": {"refractive_index_at_long_wavelengths": 2.53, "electronic_permittivity": 6.41, "refractive_index_at_589_nm": 2.79, "refractive_index_at_589_nm_by_polarisation": {"across c": 2.8, "along c": 2.76}, "birefringence_at_long_wavelengths": 0.004, "birefringence_at_589_nm": 0.042, "abbe_number": null, "onset_of_direct_absorption_at_1_per_μm_eV": 2.15, "onset_above_band_gap_eV": 0.08, "onset_of_direct_absorption_at_10_per_μm_eV": 3.5, "direct_absorption_at_589_nm_per_μm": 0.65, "efficiency_of_an_ideal_solar_cell_0.5_μm_thick_by_direct_absorption_percent": 18.5}, "structure": {"cell": {"a": 4.077, "c": 28.696}, "sites": [["Zn", "2a", 0, 0, 0], ["Zn", "4e", 0, 0, 0.1937], ["Zn", "4e", 0, 0, 0.4034], ["Te", "2c", 0, 0.5, 0.25], ["Se", "4f", 0, 0.5, 0.0483], ["Se", "4f", 0, 0.5, 0.6451]], "relaxed_in": "r²SCAN", "starting_structure": "a calculated one from the Materials Project"}, "ground_state": {"method": "r²SCAN", "program": "dft", "energy_above_hull_meV_per_atom": 15, "magnetic_order": "none"}, "notes_on_the_results": {"notes": ["Every transition is moved up by 0.50 eV, which makes the least direct gap 2.07 eV, as in HSE06. That is also its band gap.", "The transition across r²SCAN's least direct gap, at Γ, is allowed: its Kane energy 2|p|²/m is 6.0 eV, as a mean over polarisations (9.0 across c and 0.00 along c). That is summed over the 2 transitions within about 0.03 eV of the lowest.", "Some polarisation reaches 1 per μm at 2.11 eV, and at 2.29 eV all of them do, a spread of 0.18 eV. By axis, it is first reached at 2.11 eV across c and 2.29 eV along c.", "Up to 9 eV, the mean ε₂, smoothed, has a peak of 16 at 6.1 eV.", "Light of 589 nm lies above the direct gap, so the index there is the real part of a complex one, which we haven't tested and which can change fast with the wavelength. The mean index rises by 0.1327 from 656 to 486 nm, for an Abbe number of 13.5, which doesn't count, since the crystal absorbs at or near those wavelengths.", "Sunlight (AM1.5G) offers 13.1 mA/cm² above the band gap of 2.07 eV, of which a film 500 nm thick on a mirror, with no reflection at its front, absorbs 11.4. With only the radiative loss of a perfect absorber with that gap, a film's efficiency would be 18.5%.", "Spin–orbit coupling, which is left out, narrows the least direct gap by 0.24 eV, and may move the onsets by as much. The absorption at 589 nm could then be much stronger."]}, "run_times": {"this_property": ["HSE06 single point (10 atoms, 49 k-points): 52 s on 16 vCPUs (AMD EPYC).", "r²SCAN single point with independent-particle optics, 2 runs (10 atoms, 81 k-points): 16 s (1 k-point for the optics, 18 empty bands) and 2.6 min (45 empty bands) on 4 vCPUs (AMD EPYC).", "Together these used 25 vCPU-minutes."]}}